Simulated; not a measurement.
{"subject": "InP with Sb on 3.12% of the P sites (6.1×10²⁰ cm⁻³)", "series": ["Dopants on 3.12% of the P sites of InP (6.1×10²⁰ cm⁻³)", "Sb on P in InP"], "host": {"name": "InP", "space_group": "F-43m", "conventional_vectors_ang": {"a": [5.886, 0.0, 0.0], "b": [0.0, 5.886, 0.0], "c": [0.0, 0.0, 5.886]}, "about": "Its lattice was relaxed beforehand in our DFT code, with r²SCAN+rVV10.", "conduction_edge_at": "Γ", "valence_edge_at": "Γ"}, "cell": {"about": "One neutral dopant in a periodic cell with the undoped lattice, so the dopants form an ordered array, all of them substitutional, with no pairs, clusters or compensating defects. It doesn't show whether so much can be dissolved, or how much of it would be active in a real sample. In particular, one neutral dopant can't form a negative DX centre by taking another's electron.", "formula": "In32P31Sb", "nearest_dopants_apart_ang": 11.8, "vectors_ang": [[11.771, 0.0, 0.0], [0.0, 11.771, 0.0], [0.0, 0.0, 11.771]]}, "structure": {"method": "r²SCAN in VASP 6.6.1 (our patched build), on a k-mesh of 3×3×3, through Γ, with our own optimiser. PBEsol first relaxed 6 starts with no symmetry in a cell of 64 atoms: the dopant on its site, with its neighbours moved out or in, with a bond broken in either of two ways, and shaken. r²SCAN then relaxed the lowest few there, each with the symmetry that it nearly had, and the best once more with no symmetry and a bond stretched. A form with less symmetry is taken only if it's lower by about 0.03 eV. In r²SCAN, a dopant whose valence differs from the replaced atom's began with a moment, and unless one is given lost it, or was lower without it. A hybrid's own relaxation, which wasn't run, might trap a carrier that this leaves free.", "site": "P site, beside 4 In", "point_group": "-43m", "keeps_the_site's_symmetry": true, "dopant's_move_ang": 0.0, "bonds_ang": ["In 2.737", "In 2.737", "In 2.737", "In 2.737"], "the_replaced_atom's_bonds_ang": ["In 2.549", "In 2.549", "In 2.549", "In 2.549"], "atoms_near_the_dopant_ang": ["Sb 0.000 0.000 0.000", "In -1.580 -1.580 -1.580", "In -1.580 1.580 1.581", "In 1.580 -1.580 1.581", "In 1.580 1.580 -1.580"]}, "lattice_strain": {"method": "r²SCAN in VASP 6.6.1 (our patched build): the doped cell's stress, less the undoped cell's and corrected for the plane waves' cutoff and the forces left on its atoms, over the host's stiffness. This is the strain that would free the cell, to first order, averaged over the dopant's orientations. It includes the free carriers' own effect. The bands below are at the undoped lattice, and the gap's further change is the undoped host's under this strain, in r²SCAN.", "known_error": "Against measured lattices, for 17 dopants in Si, Ge, diamond, GaAs, GaSb and two oxides, the median error in the strain over the dopants' density was 0.25 Å³, or 9%, with every sign right, which passed our check. In those oxides, Nb's in SrTiO₃ was 1% too large, and Sn's in In₂O₃ 37% too small. It has no layered host.", "mean_linear_strain_percent": 0.329, "linear_strain_over_the_dopants'_density_ang3": 5.37, "gap's_further_change_eV": -0.058}, "bands": {"method": "Each method is a self-consistent run in VASP 6.6.1 (our patched build) on the structure above, with a Gaussian smearing of 0.08 eV and no spin–orbit coupling. Our own script unfolds its orbitals by projecting them on the host's Bloch states. A doped cell's band edge is where most of the weight of the host's edge state has gone, so the dopant's own states may lie in the gap beyond it. Where the dopant splits degenerate states, an edge or valley is the mean of those that fold onto one k-point of the cell. Changes are from the same cell with no dopant, and an edge's own shift is against the mean potential at the cores of the host's atoms beyond the dopant's neighbours. A share on an atom is that of the weight within all the atoms' spheres. Carriers count as free where over half of their orbital (or 35%, if that gives a whole number of them) lies on the host's few states nearest the edge, or nearly all on its nearest dozen, and the edge itself holds some. Two filled orbitals that share one such state evenly count as one. The plane waves reach 330 eV, with the PAW files In_d_GW, P_GW and Sb_GW. The array folds host states near the conduction edge onto each other, and the dopant's self-consistent potential mixes them. The scattering potential is the root-mean-square matrix element between those that first become nearly level, about 0.90 eV from the edge and 0.93 Å⁻¹ apart, times the cell's volume. Where a second band is nearly level at the same wavevector, the mean includes the element with it too, which may be zero by symmetry. In the Born approximation the rate of scattering between them goes as its square. It isn't a mobility, and says nothing of scattering between other states. It's left out where the dopant mixes them strongly with further levels.", "known_error": "For 11 isovalent dopants in tetrahedral hosts and In₂O₃, HSE06's change of gap, with the lattice free, always had the measured sign, and a median error of 0.02 eV, or 18% (15 to 34% in the meta-GGAs). It missed our check on the differences between one host's dopants. In our tests on F in ZnO and Al in Si, a cutoff of 620 eV with finer grids moved the meta-GGAs' change of gap, Fermi level and mass by at most 1%. For Al in 54 atoms of Si, a finer k-mesh moved HSE06's by 3%, 1% and under 1%. The array's shape matters. For 147 dopants in two shapes of cell, scaled to one concentration, r²SCAN's change of gap differed by a median of 0.012 eV (28% of it), and for one in ten by over 0.04 eV, or more than its own size. ", "HSE06, a screened hybrid": {"k_mesh": "2×2×2, shifted off Γ", "spin": "It was run without spin.", "outcome": "It gives no free carriers.", "undoped_gap_eV": 1.393, "gap_change_eV": -0.038, "conduction_edge": {"shift_eV": 0.032, "weight_kept_percent": 97, "on_the_dopant_percent": 0.9}, "valence_edge": {"shift_eV": 0.071, "weight_kept_percent": 95, "on_the_dopant_percent": 8.4}, "gap_between_the_cell's_filled_and_empty_bands_at_the_k_points_run_eV": 1.355, "conduction_band_at_the_level_that_one_electron_for_each_dopant_would_reach": {"slope_over_the_undoped_band's": 1.01, "at_each_pair_of_k_points": [1.01, 1.01, 1.01, 1.0], "with_only_the_seven_nearest_put_down_to_the_array": 1.0, "with_the_array's_own_slowing": 0.97, "weight_kept_percent": 97, "on_the_dopant_percent": 0.9, "mostly_in_its_shell": "s", "on_the_replaced_atom_when_undoped_percent": 1.3}, "scattering_potential_for_electrons_eV_ang3": 61.0}, "r²SCAN, a meta-GGA": {"k_mesh": "6×6×6, shifted off Γ", "spin": "It was run without spin.", "outcome": "It gives no free carriers.", "gap_change_eV": -0.035, "conduction_edge": {"shift_eV": 0.031, "weight_kept_percent": 97, "on_the_dopant_percent": 0.8}, "valence_edge": {"shift_eV": 0.065, "weight_kept_percent": 95, "on_the_dopant_percent": 7.9}, "gap_between_the_cell's_filled_and_empty_bands_at_the_k_points_run_eV": 1.042, "conduction_band_at_the_level_that_one_electron_for_each_dopant_would_reach": {"slope_over_the_undoped_band's": 1.01, "at_each_pair_of_k_points": [1.01, 1.01, 1.01, 1.0], "with_only_the_seven_nearest_put_down_to_the_array": 1.0, "with_the_array's_own_slowing": 0.97, "weight_kept_percent": 97, "on_the_dopant_percent": 0.9, "mostly_in_its_shell": "s", "on_the_replaced_atom_when_undoped_percent": 1.2}, "scattering_potential_for_electrons_eV_ang3": 61.0}, "TASK, a meta-GGA made for band gaps": {"k_mesh": "6×6×6, shifted off Γ", "spin": "It was run without spin.", "outcome": "It gives no free carriers.", "gap_change_eV": -0.053, "conduction_edge": {"shift_eV": 0.022, "weight_kept_percent": 96, "on_the_dopant_percent": 0.7}, "valence_edge": {"shift_eV": 0.075, "weight_kept_percent": 95, "on_the_dopant_percent": 8.2}, "gap_between_the_cell's_filled_and_empty_bands_at_the_k_points_run_eV": 1.762, "conduction_band_at_the_level_that_one_electron_for_each_dopant_would_reach": {"slope_over_the_undoped_band's": 1.0, "at_each_pair_of_k_points": [1.0, 1.0, 1.01, 1.0], "with_only_the_seven_nearest_put_down_to_the_array": 1.0, "with_the_array's_own_slowing": 0.96, "weight_kept_percent": 97, "on_the_dopant_percent": 1.0, "mostly_in_its_shell": "s", "on_the_replaced_atom_when_undoped_percent": 1.4}, "scattering_potential_for_electrons_eV_ang3": 65.0}, "LAK, a meta-GGA made for gaps and bonding": {"k_mesh": "6×6×6, shifted off Γ", "spin": "It was run without spin.", "outcome": "It gives no free carriers.", "gap_change_eV": -0.052, "conduction_edge": {"shift_eV": 0.027, "weight_kept_percent": 96, "on_the_dopant_percent": 0.8}, "valence_edge": {"shift_eV": 0.079, "weight_kept_percent": 93, "on_the_dopant_percent": 9.2}, "gap_between_the_cell's_filled_and_empty_bands_at_the_k_points_run_eV": 1.546, "conduction_band_at_the_level_that_one_electron_for_each_dopant_would_reach": {"slope_over_the_undoped_band's": 1.01, "at_each_pair_of_k_points": [1.01, 1.01, 1.01, 1.0], "with_only_the_seven_nearest_put_down_to_the_array": 1.01, "with_the_array's_own_slowing": 0.97, "weight_kept_percent": 96, "on_the_dopant_percent": 0.8, "mostly_in_its_shell": "s", "on_the_replaced_atom_when_undoped_percent": 1.3}, "scattering_potential_for_electrons_eV_ang3": 57.0}, "agreement": "The methods agree on the number of free carriers. At the undoped lattice the gap narrows in HSE06, r²SCAN, TASK and LAK."}, "run_times": ["PBEsol relaxation of a doped cell in VASP, 6 runs (64 atoms): 192 to 490 s each on 8 vCPUs (AMD EPYC, Intel Xeon).", "r²SCAN relaxation of a doped cell in VASP (64 atoms): 496 s on 16 vCPUs (Intel Xeon).", "r²SCAN relaxation of a doped cell in VASP (64 atoms): 1,805 s on 32 vCPUs (AMD EPYC).", "r²SCAN stress of the doped cell in VASP (64 atoms): 1,108 s on 32 vCPUs (AMD EPYC).", "r²SCAN stress of the undoped cell in VASP (64 atoms): 1,333 s on 32 vCPUs (AMD EPYC).", "r²SCAN bands of the doped cell in VASP (64 atoms): 1,142 s on 32 vCPUs (Intel Xeon).", "r²SCAN bands of the undoped cell in VASP (64 atoms): 1,110 s on 32 vCPUs (AMD EPYC).", "TASK bands of the doped cell in VASP (64 atoms): 1,164 s on 32 vCPUs (Intel Xeon).", "TASK bands of the undoped cell in VASP (64 atoms): 1,050 s on 32 vCPUs (AMD EPYC).", "LAK bands of the doped cell in VASP (64 atoms): 961 s on 32 vCPUs (Intel Xeon).", "LAK bands of the undoped cell in VASP (64 atoms): 1,338 s on 32 vCPUs (AMD EPYC).", "HSE06 bands of the doped cell in VASP (64 atoms): 5,821 s on 32 vCPUs (Intel Xeon).", "HSE06 bands of the undoped cell in VASP (64 atoms): 7,605 s on 32 vCPUs (AMD EPYC)."]}